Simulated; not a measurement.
{"formula": "Mg2CuIn", "space_group": "I4/mmm", "property": "optical response and colour of a metal", "method": {"name": "r²SCAN", "program": "dft", "known_error": "In our tests on 21 metals, its reflectance near 633 nm missed the measured one by 4 percentage points in the median, but by 19 to 28 in copper, TiN and AuAl₂, and in an earlier test by 38 in VN."}, "notes": ["The spectrum is that of independent particles, without local fields or spin–orbit coupling. The free electrons' damping isn't calculated, but taken as 0.1 eV. The transitions between bands are smeared by 0.1 eV, and their lifetimes, which would smooth peaks and dips, are left out.", "A reflectance is a flat surface's at normal incidence, and the colour is that of its mirror reflection in daylight. They and ε are means over polarisations. The film is free-standing and has that mean ε, and the sunlight is AM1.5G. The sphere is far smaller than the wavelength, and a value for a range is a mean over photon energy. The dip is the lowest clear local minimum from 390 to 750 nm, and its place is only rough.", "r²SCAN puts the filled d bands of Cu too high, so any transitions from them begin too low, in a true metal by some tenths of an eV.", "The lowest plasmon is taken as the first energy at which ε₁ rises through zero with an ε₂ under 2, or under 5 if that zero is sharp. The strongest peak of energy loss can lie far higher. Over 8 eV ε₁ often grazes zero, so the plasmon can be many eV wide, and another zero could have counted. Its energy hasn't been tested against measurement."], "values": {"unscreened_plasma_energy_of_free_electrons_eV": 7.89, "least_unscreened_plasma_energy_over_polarisations_eV": 7.72, "polarisation_of_plasmon_and_onset": "none, as they are those of the mean ε", "lowest_plasmon_eV": 12.38, "interband_onset_eV": null, "reflectance_percent": {"450 nm": 78, "550 nm": 79, "633 nm": 78, "650 nm": 78}, "permittivity_at_633_nm": {"ε1": -22, "ε2": 20}, "dip_in_reflectance": {"wavelength_nm": 670, "reflectance_percent": 77}, "interband_ε2": {"0.5 eV": 115, "0.75 eV": 67, "1 eV": 42, "1.25 eV": 24, "1.5 eV": 17, "2 eV": 18, "3 eV": 7.2, "5 eV": 2.4}, "plasmonic_quality_−ε1/ε2_at_633_nm": 1.1, "colour_CIELAB": {"L*": 91, "a*": -2, "b*": 1, "C*": 3}, "sunlight_absorbed_by_an_opaque_piece_percent": 17, "daylight_through_a_10_nm_film_percent": 19, "width_of_hyperbolic_range_eV": 0.0, "absorption_of_a_small_sphere_in_water_um2_per_um3": {"400 to 700 nm": 11, "700 to 1350 nm": 2.0}, "mean_interband_ε2_from_800_to_2500_nm": 50}, "structure": {"cell": {"a": 4.29, "c": 8.126}, "sites": [["Mg", "4d", 0, 0.5, 0.25], ["Cu", "2a", 0, 0, 0], ["In", "2b", 0, 0, 0.5]], "relaxed_in": "r²SCAN", "starting_structure": "a calculated one from the Alexandria database"}, "ground_state": {"method": "r²SCAN", "program": "dft", "energy_above_hull_meV_per_atom": 97, "magnetic_order": "none"}, "notes_on_the_results": {"notes": ["The free electrons' plasma energy is 7.89 eV (8.0 across c and 7.7 along c). With the transitions between bands, the lowest plasmon lies at 12.38 eV, where the mean ε₁ rises through zero and ε₂, with the free electrons' part, is 0.38.", "Up to 8 eV, the mean ε₂ of the transitions between bands has a local peak of 120 at 0.5 eV. It is already over 1 at 0.3 eV, the lowest energy that is looked at, so no onset is given. A clear window, in which it stays under 1 just above the plasmon, is looked for only where the plasmon lies under 5 eV.", "At 633 nm, depending on the polarisation, it reflects 76% across c and 82% along c, a contrast of 6 points.", "The absorption of a small sphere of it in water has no strong, clear peak between 0.5 and 5 eV, but rises to 153 μm² per μm³ by 5 eV. The sphere's plasmon needs ε₁ near −3.5 and a small ε₂."]}, "run_times": {"this_property": ["r²SCAN single point with independent-particle optics (4 atoms, 800 k-points, 400-point k-mesh for the optics, 51 bands, k·p interpolation between the k-points): 37 s on 4 vCPUs (Intel Xeon)."]}}